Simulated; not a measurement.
{"property": "migration barrier of a dopant or an impurity", "host": "BAs", "host_structure": "zinc-blende", "guest": "Ge", "defect": "interstitial Ge", "charge": 0, "unpaired_electrons": 0, "choice_of_charge": "A rough first look in r²SCAN tried the charges +4, +2 and 0. This one was taken as the lowest of those over part of the gap. It needn't be the stable one at a given Fermi level.", "definition": "The highest point of the lowest path that was found on which the guest can travel without end in at least one direction, counted from the defect's lowest form (a form is a relaxed local minimum), at a fixed charge and spin. As for diffusion in equilibrium, the path needn't pass through that form, though a guest that starts there has to get out of it first. The guest may take a host atom's site while that atom stays beside it (within 3.3 Å for the lowest form, unless the path has a lower one, and about 4.7 Å on the way, or 0.3 Å more in the larger cell). It leaves out the energy to form the defect, and any trapping at others.", "method": "Plane-wave PAW DFT in our DFT code, on the host's r²SCAN lattice, with the supercell fixed and all atoms free. Forms were relaxed from many starts and joined by climbing-image elastic bands, in r²SCAN at 420 eV, in 64 sites with 2×2×2 k-points. The search then went on from its low forms and hops in 216 sites with one mean-value k-point. In all it took 258 relaxations and 234 bands in r²SCAN. r²SCAN's barrier is from single points on the deciding structures, at 520 eV with 2×2×2 k-points. HSE06's adds to each of those the change from r²SCAN to HSE06 in the 64-site cell, where both relaxed the forms and the bands. HSE06 had no search of its own. The barrier has no spin polarisation. Single points at 420 eV, with the searches' k-points, then tested the lowest form and the highest saddle against r²SCAN's triplet and, if that lay under 2.5 eV above, against a start with opposite spins. Warnings about magnetism can come from those. There is no zero-point, thermal, spin–orbit or added dispersion term.", "known_errors": "Against measured barriers of interstitials, r²SCAN missed 13 in covalent semiconductors, mostly silicon, by 0.11 eV on average (at worst 0.75 too low); 5 of H, Li and He in TiO₂, SnO₂ and In₂O₃ by 0.42 eV on average (at worst 1.15 too low); and 10 loosely measured ones, most in nitrides, by 0.43 eV on average (at worst 1.15 too low). HSE06 did about as well. None was of a halogen or in HfO₂, ZrO₂ or Al₂O₃, and a measured barrier can include trapping or be along a harder direction. The search can miss a lower form or path. A second one, with other random starts and twice the effort, moved 3 of 97 barriers by over 0.1 eV. VASP, on the same structures, came within 0.02 eV of 18 r²SCAN barriers of closed-shell defects in hosts with a gap, on average, and 0.11 at worst.", "migration_barrier_eV": {"r2SCAN": 2.0, "HSE06": 2.03}, "r2SCAN_barrier_is_for_travel": "in all three dimensions", "directions": {"about": "These are r²SCAN's as relaxed, and those by extent count from form A. Directions and planes are in the conventional cell, and stand for their equivalents, which together may span more dimensions than one path does. All but the lowest had a lighter search, and so are upper bounds.", "r2SCAN_barriers_by_extent_of_travel_eV": {"in all three dimensions": 2.02}}, "path": {"about": "Structures and energies here are r²SCAN's as relaxed, before the final single points, and energies count from form A. A letter stands for all of a form's copies by symmetry, and a hop may be taken either way. Up to five of the lowest forms are listed, with those on the path. Other atoms than those named may lie well off their sites.", "forms": {"A": {"r2SCAN_energy_eV": 0.0, "is": "Ge 0.8 Å from a site of B, with a displaced B atom 2.1 Å from it. Nearest to the guest are 1 B at 2.13 Å and 3 As at 2.32 Å."}, "B": {"r2SCAN_energy_eV": 0.47, "is": "Ge 0.7 Å from a site of As, with a displaced B atom 2.7 Å from it, and a host atom on another element's site. Nearest to the guest are 3 B at 1.95 to 1.99 Å and 1 As at 2.34 Å."}, "C": {"r2SCAN_energy_eV": 0.5, "is": "Ge on a site of B, with a displaced B atom 2.8 Å from it. Nearest to the guest are 4 As at 2.32 to 2.35 Å and 2 B at 2.74 to 2.83 Å."}, "D": {"r2SCAN_energy_eV": 0.52, "is": "Ge on a site of B, with a displaced B atom 2.0 Å from it. Nearest to the guest are 1 B at 1.98 Å and 3 As at 2.30 to 2.40 Å."}, "E": {"r2SCAN_energy_eV": 0.54, "is": "Ge on a site of B, with a displaced B atom 3.1 Å from it. Nearest to the guest are 4 As at 2.30 to 2.32 Å."}, "F": {"r2SCAN_energy_eV": 1.21, "is": "Ge between the sites, with a displaced As atom 2.2 Å from it. Nearest to the guest are 2 B at 1.93 to 1.97 Å and 1 As at 2.17 Å."}}, "hops": [{"hop": 1, "between": ["F", "F"], "largest_moves": "Ge by 1.9 Å, As by 1.1 Å and As by 1.1 Å", "r2SCAN_energies_along_it_eV": [1.21, 1.58, 1.71, 2.02, 2.02, 1.66, 1.58, 1.21], "is_the_highest": true}, {"hop": 2, "between": ["F", "F"], "largest_moves": "Ge by 1.4 Å", "r2SCAN_energies_along_it_eV": [1.21, 1.38, 1.57, 1.63, 1.37, 1.24]}, {"hop": 3, "between": ["F", "F"], "largest_moves": "As by 1.1 Å", "r2SCAN_energies_along_it_eV": [1.21, 1.29, 1.51, 1.64, 1.51, 1.29, 1.21]}], "a_sequence_of_hops_that_repeats": [1, 2, 3], "at_the_highest_saddle": "Nearest to the guest are 1 B at 1.90 Å and 2 As at 2.29 to 2.36 Å.", "r2SCAN_top_of_the_lowest_path_found_that_passes_through_A_as_relaxed_eV": 2.17}, "r2SCAN_as_relaxed_by_sites_in_the_supercell_eV": {"64": 1.98, "216": 2.02, "64, for the larger cell's form and saddle": 1.98}, "structures": {"about": "The cells are the host's r²SCAN ones. The atoms are those within 4.5 Å of the guest, in Å from it, as r²SCAN relaxed them. The saddle needn't lie beside the lowest form.", "space_group": "F-43m (216)", "conventional_cell_ang": [[4.784, 0.0, 0.0], [0.0, 4.784, 0.0], [0.0, 0.0, 4.784]], "supercell_ang": [[0.0, -14.351, 0.0], [-14.351, 0.0, 0.0], [0.0, 0.0, -14.351]], "lowest_form": ["Ge 0.00 0.00 0.00", "B 1.48 1.46 -0.44", "As 0.84 -1.86 -1.10", "As 0.72 0.75 2.07", "As -1.87 0.84 -1.09", "As -1.70 -1.69 1.46", "B 1.89 1.90 1.01", "B -0.63 1.95 -2.31", "B 1.95 -0.63 -2.31", "As 0.59 3.11 -1.13", "As 3.11 0.59 -1.15", "As 0.66 0.66 -3.37", "B 1.91 -2.95 0.27", "B 1.94 -0.61 2.88", "B -2.96 1.91 0.27", "B -0.62 1.95 2.90", "B -0.53 -2.95 -2.16", "B -2.95 -0.53 -2.16", "As 3.05 -1.70 1.48", "As -1.71 3.06 1.48", "B -0.54 -2.91 2.67", "B -2.92 -0.53 2.67", "As -1.72 -1.72 -3.33", "B -2.91 -2.91 0.30", "B 4.23 -0.50 0.25", "B -0.50 4.23 0.26", "As 0.66 -1.78 3.94", "As -1.79 0.67 3.95", "As 0.67 -4.10 1.47", "As -4.11 0.67 1.47"], "highest_saddle": ["Ge 0.00 0.00 0.00", "B 0.75 1.69 0.42", "As -0.71 -0.61 2.09", "As 2.16 -0.46 -0.85", "B -1.78 -1.62 0.56", "B -1.58 0.90 -1.80", "B 0.76 -1.57 -1.95", "As -0.51 2.49 -0.84", "As -0.49 -2.74 -0.70", "As -2.88 -0.31 -0.66", "As -0.44 -0.30 -3.08", "As 2.00 2.27 1.77", "B 0.75 -1.61 3.03", "B -1.71 0.90 2.98", "B 3.18 -1.54 0.53", "As 1.92 -2.70 1.72", "B 3.17 0.94 -1.92", "B -1.72 3.42 0.52", "As -2.84 2.10 1.69", "B 0.72 -3.90 0.51", "B 0.77 3.48 -2.01", "B -4.06 0.90 0.52", "As 1.92 2.13 -3.10", "B 3.09 0.90 2.89", "As -2.95 -2.78 1.74", "B 0.73 0.91 -4.28"]}, "warnings_in_any_run_including_those_set_aside": {"cutoff_below_recommended": "The cutoff of 420 eV is below the recommended 500 eV.", "neb_end_point": "The last end point has a residual force of 0.143 eV/Å, so the barrier from this end point is underestimated.", "lost_moment": "An atom or the cell lost its initial magnetic moment."}, "run_times": ["a first look at one charge, with several r²SCAN relaxations side by side, in our DFT code (65 atoms): 259 s on 16 vCPUs (AMD EPYC).", "a stretch of the search, which is many r²SCAN relaxations and elastic bands, in our DFT code, 12 runs (65 to 217 atoms): 3,274 to 7,006 s each on 16 vCPUs (AMD EPYC).", "r²SCAN single point, in our DFT code, 2 runs (65 atoms): 33 to 35 s each on 16 vCPUs (AMD EPYC).", "r²SCAN single point, at the higher cutoff and on the finer mesh, in our DFT code, 5 runs (217 atoms): 155 to 359 s each on 16 vCPUs (AMD EPYC, Intel Xeon).", "relaxations in r²SCAN and then in HSE06, in our DFT code (65 atoms): 156 s on 16 vCPUs (AMD EPYC).", "elastic bands in r²SCAN and then in HSE06, with their ends' relaxations, in our DFT code, 4 runs (65 atoms): 533 to 1,230 s each on 16 vCPUs (AMD EPYC).", "HSE06 single point, in our DFT code (65 atoms): 69 s on 16 vCPUs (AMD EPYC).", "r²SCAN single points that test a closed shell against spin-polarised states, in our DFT code (217 atoms): 508 s on 16 vCPUs (AMD EPYC).", "r²SCAN and HSE06 single points that test a closed shell against spin-polarised states, in our DFT code, 2 runs (65 atoms): 453 to 575 s each on 16 vCPUs (AMD EPYC)."]}